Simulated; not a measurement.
{"formula": "Li2Mn3SbO8", "space_group": "P-1", "property": "Mössbauer parameters", "of": {"nucleus": "121Sb"}, "method": {"name": "r²SCAN", "program": "dft", "known_error": "In our tests its isomer shifts missed 16 measured ones by 0.5 mm/s on average, and its quadrupole couplings missed 83 measured ones of various elements, three of them Sb's, by 10% in the median."}, "notes": ["The parameters are for atoms at rest. Velocities are for the γ ray of 37.13 keV. They are calculated without the U, on the structure and in the magnetic order that r²SCAN+U gave. The coupling is eQVzz, for the ground level's tabulated quadrupole moment Q of −543 mb (Stone, IAEA, INDC(NDS)-0833, 2021). A site's number counts its element's sites in the structure's order.", "The hyperfine field rests on the calculated magnetic order, leaves out its orbital and dipolar parts, and isn't given as a value. At Sb in Pd₂MnSb it was 15% too large (Phys. Rev. C 13, OSTI 7362589).", "The isomer shift is against InSb, from the density at the nucleus by a straight line that is fitted to the measured shifts of 16 sites. In our tests that line put InSb itself at +0.47 mm/s, and not at zero. How well it ranks similar crystals hasn't been tested.", "Spin–orbit coupling is left out, which can move the gradients at and beside Sb. In our tests it moved some heavy elements' by next to nothing, and Bi's in Bi₂Se₃ by over half.", "The gradients are those of the magnetic state, whose order, uneven filling of the orbitals or slight distortion can give a site a gradient or an asymmetry that the structure's symmetry forbids.", "The remaining notes are on the crystal's structure and ground state.", "In our tests on oxides, the gap in r²SCAN with a U missed measured ones by 0.5 eV on average, and was about as often too wide as too narrow.", "r²SCAN+U can choose the wrong magnetic order, or give one to a crystal that really has none."], "caution": "The crystal's structure or ground state is in some doubt; see the notes after the results.", "values": {"sites": {"Sb1": {"isomer_shift_mm_per_s": 7.37, "quadrupole_coupling_mm_per_s": 6.44, "Vzz_1e21_V_per_m2": -14.7, "asymmetry": 0.45, "Vzz_axis": "towards a neighbouring O", "contact_hyperfine_field_T": null}, "Sb2": {"isomer_shift_mm_per_s": 7.59, "quadrupole_coupling_mm_per_s": 1.92, "Vzz_1e21_V_per_m2": -4.37, "asymmetry": 0.6, "Vzz_axis": "at 39° to its shortest bond (to O)", "contact_hyperfine_field_T": null}}, "mean_isomer_shift_mm_per_s": 7.48}, "structure": {"cell": {"a": 6.059, "b": 5.927, "c": 10.351, "alpha": 88.36, "beta": 72.46, "gamma": 61.46}, "sites": [["Li", "2i", 0.3979, 0.0421, 0.6837], ["Li", "2i", 0.3954, 0.5545, 0.1866], ["Mn", "1a", 0, 0, 0], ["Mn", "1b", 0, 0, 0.5], ["Mn", "1c", 0, 0.5, 0], ["Mn", "1g", 0, 0.5, 0.5], ["Mn", "2i", -0.0021, 0.2531, 0.2478], ["Sb", "1d", 0.5, 0, 0], ["Sb", "1h", 0.5, 0.5, 0.5], ["O", "2i", 0.1875, 0.6537, 0.8859], ["O", "2i", 0.1801, 0.1701, 0.3842], ["O", "2i", 0.2605, 0.8265, 0.6316], ["O", "2i", 0.2494, 0.1059, 0.891], ["O", "2i", 0.2409, 0.3519, 0.1174], ["O", "2i", 0.2556, 0.3717, 0.6003], ["O", "2i", 0.2569, 0.6625, 0.3902], ["O", "2i", 0.2721, 0.8805, 0.1182]], "relaxed_in": "r²SCAN+U (U = 1.7 eV on Mn)", "starting_structure": "a calculated one from the Materials Project"}, "ground_state": {"method": "r²SCAN+U", "program": "dft", "energy_above_hull_meV_per_atom": 24, "magnetic_order": "ferrimagnetic", "kind_of_order_is_decided_in_this_method": false}, "notes_on_the_results": {"notes": ["At Sb1 the calculation gives a contact hyperfine field of +26.0 T, counted as positive along the crystal's net spin moment.", "At Sb2 the calculation gives a contact hyperfine field of +17.9 T, counted as positive along the crystal's net spin moment.", "By Löwdin's projections, Sb1's valence shell holds 1.02 s and 1.82 p electrons, of which the p orbital along the axis of Vzz holds 0.61 electrons, and the two across it 0.61 each on average; Sb2's valence shell holds 1.01 s and 1.83 p electrons, of which the p orbital along the axis of Vzz holds 0.63 electrons, and the two across it 0.60 each on average. These counts move charge from anions to cations, so they compare only between sites with like neighbours, and to about 0.03 electron. In our tests an imbalance of under 0.2 electron followed the gradient poorly. In a few test crystals an s electron was worth about −19 mm/s of shift, and a p electron +1.", "The remaining notes are on the crystal's structure and ground state.", "The crystal lies 24 meV per atom above another structure of this formula, one from the Materials Project in space group P31c.", "The magnetic order is undecided, since the lowest states are too close to rank with confidence.", "The electrons with a U may settle in several states, and this is the lowest that a search found in this cell."]}, "run_times": {"this_property": ["r²SCAN single point, 3 runs (28 atoms, spin-polarised): from 33 s to 1.8 min (both of those: 126 k-points) on 16 vCPUs, summing to 3.0 min.", "r²SCAN single point with electric field gradients (28 atoms, 126 k-points, spin-polarised): 68 s on 16 vCPUs (Intel Xeon).", "Together these used 66 vCPU-minutes."]}}